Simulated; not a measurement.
{"formula": "Sr2IrP", "space_group": "Amm2", "property": "Mössbauer parameters", "of": {"nucleus": "193Ir"}, "method": {"name": "r²SCAN+rVV10", "program": "dft", "known_error": "These runs use's own PAW data, which differ from the ground state's."}, "notes": ["Spin–orbit coupling is left out, which can move the gradients at and beside Ir. In our tests it moved some heavy elements' by next to nothing, and Bi's in Bi₂Se₃ by over half."], "structure": {"cell": {"a": 4.4, "b": 4.693, "c": 9.983}, "sites": [["Sr", "2a", 0, 0, 0], ["Sr", "2b", 0.5, 0, 0.2981], ["Ir", "2a", 0, 0, 0.6879], ["P", "2b", 0.5, 0, 0.6125]], "relaxed_in": "r²SCAN+rVV10", "starting_structure": "a calculated one from the Alexandria database"}, "values": {"sites": {"Ir": {"isomer_shift_mm_per_s": 1.06, "quadrupole_splitting_mm_per_s": -8.14, "Vzz_1e21_V_per_m2": -52.8, "asymmetry": 0.06, "Vzz_axis": "along a"}}}, "ground_state": {"method": "r²SCAN+rVV10", "program": "dft", "energy_above_hull_meV_per_atom": 111, "magnetic_order": "none"}, "notes_on_the_results": {"notes": ["The parameters are for atoms at rest. Velocities are for the γ ray of 73 keV. The splitting has the sign of eQVzz, for the ground level's tabulated quadrupole moment Q of +751 mb (Stone, IAEA, INDC(NDS)-0833, 2021).", "By Löwdin's projections in the DFT code, Ir's d orbitals hold 8.24 electrons, and dxy + dx²−y² − (dxz + dyz)/2 − dz² is +0.31, with z along the axis of Vzz. These counts move charge from anions to cations, so they compare only between sites with like neighbours, and to about 0.03 electron. A positive imbalance makes Vzz more positive, but uneven p orbitals, which aren't counted, often outweigh it.", "The isomer shift is against Ir metal, from the density at the nucleus by a straight line that is fitted to the measured shifts of 7 sites. So few sites make the known error itself unsure, and five of them are complex ions, which we calculated in salts of our own choice."]}, "run_times": {"this_property": ["r²SCAN+rVV10 single point with electric field gradients (4 atoms, 9,750 k-points): 78 s on 4 vCPUs (AMD EPYC).", "r²SCAN+rVV10 single point with electric field gradients on a coarser k-mesh as a check (4 atoms, 3,744 k-points): 33 s on 4 vCPUs (Intel Xeon).", "r²SCAN+rVV10 single point (4 atoms, 2,048 k-points): 23 s on 16 vCPUs (Intel Xeon).", "Together these used 14 vCPU-minutes."]}}